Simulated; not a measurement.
{"formula": "Mn4Nb2O9", "space_group": "P-3c1", "property": "lattice thermal conductivity", "of": {"temperature_K": 600}, "method": {"name": "the phonons' Boltzmann equation with three-phonon, four-phonon and isotope scattering but none by spins, and wave-like tunnelling between branches, on forces from r²SCAN+U", "program": "The DFT code, phono3py 4.13 and FourPhonon 1.3, with our own scripts for the force constants", "known_error": "In our test of r²SCAN near 300 K on 7 crystals with such strongly damped phonons, it was typically a factor of 1.4 from the measured value, and mostly too low. None of those was a metal or a magnet, or held hydrogen."}, "notes": ["The conductivity is a mean over directions, for the perfect lattice as it is at 0 K, whether or not that survives to this temperature.", "The force constants were fitted to the forces in 48 randomly displaced supercells, with Born charges found by perturbation theory with PBEsol+U, on the crystal as relaxed in that, with a U of 3.9 eV on Mn.", "The forces are those of the antiferromagnetic state that was calculated, at 0 K. Heat that the spins carry is left out, and so is their scattering of phonons. That scattering would lower the lattice's part, above all where the spins are disordered. In our test at 300 K, MnF₂, MnO and MnTe, and NiO and Fe₂O₃ with a U, came out at 0.7 to 1.4 times their measured conductivities, but Cr₂O₃ at 3.4 times.", "The strongest bonds set the cubic forces' share, which says little of a loosely held atom.", "The carriers' medians are weighted by the heat that each mode carries, and that of the free path needn't be the product of the other two. These medians follow whichever modes still carry the heat, so more scattering can raise them.", "Branches are counted from the lowest at each wavevector.", "The phonons' mesh has 147 wavevectors, and a listed mode's share of the heat is that of all its equivalent wavevectors together. The modes nearest Γ also stand for the longer waves that the mesh misses, so their shares, and those of the lowest frequencies, depend on the mesh. The four-phonon rates are sampled at random, so the lifetime and share of a mode that is scattered mostly that way can be far off.", "Tunnelling between branches is in the conductivity, and is left out of the shares of the heat and of the medians.", "The grains' walls are taken to scatter every phonon. The values by axis within one grain have the bulk crystal's tunnelling.", "An element's sites are numbered in the order in which the structure lists them.", "The heat capacity and the diffusivity too are the vibrations' alone.", "Wavevectors q are in the reciprocal axes of the conventional cell.", "The remaining notes are on the crystal's structure and ground state.", "In our tests on oxides of divalent Mn or Ni, the gap in r²SCAN with a U was mostly too narrow, by up to 1.8 eV.", "r²SCAN+U can choose the wrong magnetic order, or give one to a crystal that really has none."], "caution": "Some of these results are doubtful; see the notes after them.", "structure": {"cell": {"a": 5.321, "c": 14.316}, "sites": [["Mn", "4d", "1/3", "2/3", 0.0182], ["Mn", "4d", "1/3", "2/3", 0.3022], ["Nb", "4c", 0, 0, 0.1423], ["O", "6f", 0.2782, 0, 0.25], ["O", "12g", 0.0271, 0.336, 0.9142]], "relaxed_in": "r²SCAN+U (U = 1.7 eV on Mn)", "starting_structure": "a measured one from the Crystallography Open Database"}, "values": {"conductivity_W_per_m_K": 2.3, "conductivity_by_axis_W_per_m_K": {"a": 2.3, "b": 2.3, "c": 2.5}, "isotopically_pure_conductivity_W_per_m_K": 2.3, "conductivity_in_100_nm_grains_W_per_m_K": 2.1, "conductivity_by_axis_within_one_100_nm_grain_W_per_m_K": {"a": 2.1, "b": 2.1, "c": 2.1}, "frequency_below_which_heat_is_carried_in_100_nm_grains_cm-1": {"50%": 71, "90%": 199}, "percent_of_heat_by_the_lowest_three_branches_in_100_nm_grains": 44, "lattice_thermal_diffusivity_mm2_per_s": 0.71, "isochoric_heat_capacity_MJ_per_m3_K": 3.32, "heat_carriers": {"median_free_path_nm": 11, "median_speed_km_per_s": 3.0, "median_lifetime_ps": 2.4, "percent_of_heat_capacity_that_carries_half_the_heat": 0.55}, "frequency_below_which_heat_is_carried_cm-1": {"50%": 64, "90%": 179}, "percent_of_heat_by_frequency_cm-1": {"0 to 50": 31, "50 to 100": 45, "100 to 150": 11, "150 to 200": 5, "200 to 250": 2, "250 to 300": 2, "300 to 350": 1, "over 350": 4}, "percent_of_heat_by_branch": {"1": 16, "2": 25, "3": 5, "4": 11, "5": 16, "6": 2, "7 to 90": 25}, "modes_that_carry_the_most_heat": [{"branch": 5, "at": "q = (0, 0, 1/3)", "equivalent_wavevectors": 2, "frequency_cm-1": 51, "speed_km_per_s": 6.4, "lifetime_ps": 12, "percent_of_heat": 8.8}, {"branch": 2, "at": "q = (1/7, 0, 0)", "equivalent_wavevectors": 6, "frequency_cm-1": 34, "speed_km_per_s": 3.2, "lifetime_ps": 11, "percent_of_heat": 7.3}, {"branch": 4, "at": "q = (1/7, 0, 0)", "equivalent_wavevectors": 6, "frequency_cm-1": 71, "speed_km_per_s": 5.8, "lifetime_ps": 2.4, "percent_of_heat": 5.2}, {"branch": 2, "at": "q = (1/7, 0, 1/3)", "equivalent_wavevectors": 6, "frequency_cm-1": 44, "speed_km_per_s": 3.4, "lifetime_ps": 8.0, "percent_of_heat": 4.8}, {"branch": 2, "at": "q = (0, 1/7, 1/3)", "equivalent_wavevectors": 6, "frequency_cm-1": 46, "speed_km_per_s": 3.2, "lifetime_ps": 8.6, "percent_of_heat": 4.5}, {"branch": 1, "at": "q = (0, 1/7, 1/3)", "equivalent_wavevectors": 6, "frequency_cm-1": 44, "speed_km_per_s": 3.3, "lifetime_ps": 7.7, "percent_of_heat": 4.3}, {"branch": 5, "at": "q = (0, 1/7, 1/3)", "equivalent_wavevectors": 6, "frequency_cm-1": 79, "speed_km_per_s": 5.7, "lifetime_ps": 2.1, "percent_of_heat": 3.6}, {"branch": 1, "at": "q = (1/7, 0, 0)", "equivalent_wavevectors": 6, "frequency_cm-1": 30, "speed_km_per_s": 2.9, "lifetime_ps": 6.4, "percent_of_heat": 3.5}], "heat_capacity_weighted_anharmonic_linewidth_percent_of_frequency": 7.6, "cubic_forces_at_classical_thermal_displacements_percent_of_harmonic": 24, "four_phonon_percent_of_heat_carrying_phonons_scattering": 16, "tunnelling_percent_of_conductivity": 37}, "ground_state": {"method": "r²SCAN+U", "program": "dft", "energy_above_hull_meV_per_atom": 0, "magnetic_order": "antiferromagnetic"}, "notes_on_the_results": {"notes": ["The conductivity would be 12% higher without four-phonon scattering, and unchanged in the relaxation-time approximation.", "Our own correction for the longest sound waves, which phono3py's mesh samples poorly, gives 12% of the conductivity.", "Tunnelling isn't calculated again for the mean values without four-phonon scattering, with one isotope of each element and in grains, but is held at 0.86 W/(m K).", "By the fitted force constants, the lowest optical mode at Γ is 68 cm⁻¹, moving the atoms mostly perpendicular to c, with 43% of its kinetic energy on Mn (41% on Mn1), 36% on Nb and 21% on O (21% on O2); and the lowest mode of the waves that double the cell, at A, is 34 cm⁻¹, moving the atoms mostly perpendicular to c, with 40% of its kinetic energy on Mn (21% on Mn1 and 19% on Mn2), 34% on Nb and 26% on O (17% on O2). Under 40 cm⁻¹ the fit can be off by tens of cm⁻¹, and can hide a weak instability.", "At 600 K its phonons are strongly damped. Heat then also shifts their frequencies, which is left out, and can change the value by a third or more.", "A separate calculation of its harmonic spectrum, by frozen waves, found no imaginary mode at its own wavevectors."]}, "run_times": {"this_property": ["Drawing of randomly displaced supercells: 2 s on 4 vCPUs (AMD EPYC).", "r²SCAN+U single point, 52 runs (spin-polarised): from 20 s (90 atoms, 3 k-points) to 1.9 min (150 atoms, 2×2×2 k-mesh) on 16 vCPUs (AMD EPYC), summing to 41 min.", "PBEsol+U single point (30 atoms, 36 k-points, spin-polarised): 23 s on 4 vCPUs (Intel Xeon).", "PBEsol+U single point (30 atoms, 144 k-points, spin-polarised): 42 s on 16 vCPUs (AMD EPYC).", "PBEsol+U relaxation (30 atoms, 36 k-points, spin-polarised, 6 steps): 25 s on 16 vCPUs (Intel Xeon).", "PBEsol+U single point with band energies, 2 runs (30 atoms, 144 k-points, spin-polarised): 24 s (bands at 4 k-points) and 43 s (bands at 48 k-points) on 16 vCPUs (AMD EPYC).", "PBEsol+U DFPT permittivity and Born charges with their ground state (30 atoms, 50 k-points, 72-point k-mesh for the field's response in a reduced basis, spin-polarised): 6.2 min on 16 vCPUs (AMD EPYC).", "phono3py and FourPhonon, phonon Boltzmann transport with three-phonon scattering and randomly sampled four-phonon processes, after a fit of force constants to given forces (30 atoms, 147 three-phonon q-points): 4.0 min on 16 vCPUs (AMD EPYC).", "Together these used 14 vCPU-hours."]}}